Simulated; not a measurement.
{"formula": "Nb2MoO8", "space_group": "P1", "property": "point defect", "of": {"defect": "Mo on Nb's site", "site": ["Nb", "1a", 0, 0, 0]}, "method": {"name": "r²SCAN supercell at one k-point, searched from several starting structures in PBEsol, relaxed in VASP, given its energies by single points in our DFT code, corrected for its size, and set against HSE06's band edges", "program": "VASP 6.6.1 for the supercells' structures, with our DFT code for their energies, our DFT code for the band edges and the permittivity, and pydefect 0.10.1 for the correction", "known_error": "This sort of defect wasn't checked systematically, but donors' levels deeper than 0.1 eV were 0.4 eV from measured ones on average, and anion vacancies' 0.6 eV; formation energies were 0.5 eV off for Schottky and Frenkel pairs, nearly all in halides, and a like calculation of neutral oxygen vacancies was 0.8 eV off. All those tests but the oxygen vacancies' had VASP's energies for the supercells, and not our DFT code's. The cells weren't relaxed again in our DFT code, which would usually change the energies only slightly. A capture's relaxation and emission peak are more sensitive to that."}, "notes": ["Charges from +1 to −1 were calculated, in a supercell of 88 atoms whose images lie 11.1 Å apart. There, at one mean-value k-point, away from Γ, VASP relaxed eleven defect structures with PBEsol, and then, with r²SCAN, the best at each charge that the defect held. A relaxation stops, often at its first step in the second functional, once it is predicted to gain under 4 meV more in the first or 8 meV in the second, and that gain is counted. One that runs out of steps may have up to 50 meV left. The size correction (after Kumagai and Oba) uses a static permittivity of 11 to 36 by axis. Of two sites it is on the one that is lowest at a charge of +1, by 0.02 eV in PBEsol. Its other charges were started only there, and on another site its levels may differ.", "Only the nearest neighbours are listed, so longer bonds may be left out. In such a compound of Mo and Nb, HSE06's gap may be too wide as well as too narrow, and the levels' depths err with it. The edges' error also passes into the formation energies of charged states, and of those with a shallow or localised carrier.", "The remaining notes are on the crystal's structure and ground state.", "The gap in r²SCAN is typically 20 to 30% too narrow, by our tests."], "caution": "Some of these results are doubtful; see the notes after them.", "structure": {"cell": {"a": 3.855, "b": 3.982, "c": 10.274, "alpha": 89.59, "beta": 79.19, "gamma": 89.85}, "sites": [["Nb", "1a", 0, 0, 0], ["Nb", "1a", 0.3686, 0.1323, 0.2625], ["Mo", "1a", 0.2764, 0.1532, 0.6317], ["O", "1a", 0.1059, 0.0658, 0.8135], ["O", "1a", 0.238, 0.5828, 0.6315], ["O", "1a", 0.2877, 0.0742, 0.4492], ["O", "1a", 0.3681, 0.5784, 0.2603], ["O", "1a", 0.4761, 0.0607, 0.0486], ["O", "1a", 0.7226, 0.0939, 0.6315], ["O", "1a", 0.8936, 0.072, 0.2135], ["O", "1a", 0.9983, 0.5542, 0.0014]], "relaxed_in": "r²SCAN", "starting_structure": "a calculated one from the Alexandria database"}, "values": {"host_band_gap_eV": 3.29, "stable_charges": [1, 0], "further_charges_may_be_stable": true, "transition_levels": [{"charges": "+1/0", "above_valence_band_eV": 2.44, "below_conduction_band_eV": 0.86, "kind": "electron localised at the defect"}], "formation_energy_with_fermi_level_at_valence_band_top_eV": {"+1": -2.23, "0": 0.21}, "formation_energy_with_fermi_level_in_mid_gap_eV": -0.58, "growth_for_these_energies": {"favours_the_defect": "most", "chemical_potentials_from_elements_at_0_K_eV": {"Mo": -4.62, "Nb": -7.1}, "in_equilibrium_with": ["the phases into which the crystal would decompose, in its place", "solid MoO₃ from the Materials Project", "solid Nb₁₂MoO₃₃ (structure by analogy)", "solid Mo₉O₂₆ from the Materials Project"]}, "opposite_growth": {"chemical_potentials_from_elements_at_0_K_eV": {"Mo": -4.98, "Nb": -7.4}, "in_equilibrium_with": ["the phases into which the crystal would decompose, in its place", "O₂ gas at 1000 K and 1 bar", "solid MoO₃ from the Materials Project", "solid Nb₁₂MoO₃₃ (structure by analogy)"], "adds_to_formation_energy_eV": 0.06}, "unpaired_electrons": {"+1": 0, "0": 1}, "capture_of_a_carrier": {"charge_before": 0, "captures": "hole", "zero_phonon_line_eV": 2.44, "relaxation_energy_eV": 0.86, "mean_phonon_energy_meV": 80, "huang_rhys_factor": 10.9, "classical_barrier_to_nonradiative_capture_eV": 0.71, "emission_peak_if_radiative_eV": 1.57, "emission_width_at_300_K_eV": 0.65}}, "ground_state": {"method": "r²SCAN", "program": "our DFT code", "energy_above_hull_meV_per_atom": 14, "magnetic_order": "none"}, "notes_on_the_results": {"notes": ["Aligned by the mean electrostatic potential, HSE06's valence-band top lies 0.69 eV below r²SCAN's, and its conduction-band bottom 0.30 eV above r²SCAN's, whose gap is 2.30 eV with the supercell's settings. Unless it is said below, a deep level stays put while those edges move, so its depth changes by that edge's shift.", "The formation energies and levels are from single points in our DFT code with r²SCAN, at the same k-point, on the structures that VASP relaxed: the perfect cell's and the defect's at charges of +1, 0 and −1, and also as the trapped electron distorts it. The elements' energies are our DFT code's too, as the chemical potentials are. The structures, the spins, the orbitals that decide which states count and the relaxation that follows a capture are VASP's. So are r²SCAN's own gap and band edges above, and the energy by which the perfect crystal traps a carrier, which therefore compares only roughly with the energies here.", "At the level (+1/0) the electron is localised on a single Mo (one with 6 O neighbours). Its energy is taken from the orbital that it fills, in the distorted cell with that orbital empty, since r²SCAN would spread it out, and moves with the conduction-band bottom from r²SCAN to HSE06. It isn't known whether the defect can turn negative, since no starting structure put a second electron into the first one's distortion.", "At a charge of +1, it has 4 O at 1.71 to 1.93 Å, where Nb had 4 O at 1.78 to 2.01 Å. At a charge of 0 the defect has the localised electron. 60% of its orbital is on one Mo, with 10% on another Mo nearby. The first Mo's 6 bonds to O, of 1.71 to 2.14 Å, change by between −0.09 and +0.13 Å.", "These energies put the crystal 14 meV per atom above its competing phases of other formulas, which is within the functional's error, so it is taken as level with them, which narrows the chemical potentials' range or fixes them.", "At a charge of 0 the defect can capture a hole from the valence-band top, which frees 2.44 eV. The atoms then move, by 2.1 amu^½ Å in mass-weighted distance, and give 0.86 eV to phonons, so the emission peaks at 1.57 eV. Of that relaxation, 0.29 eV is the correction for the cell's size, mostly for the ions' polarisation beyond it. The motion and its forces are only those within the cell. By the forces that set off that motion, the phonons' mean energy is 80 meV, and so the Huang–Rhys factor is 11. That makes the band 0.62 eV wide at half its height in the cold, and 0.65 eV at 300 K. The two states' parabolas cross 0.71 eV up, which is the classical barrier to capture without light. Any error in HSE06's gap passes into these energies. Stiff modes rule the phonons' mean energy, so the Huang–Rhys factor is a lower bound. This isn't the light of a transition within Mo's own d or f shells, which wasn't calculated. The hole is taken from its band's edge, though by this method it first traps itself in this crystal, by 0.41 eV, which would lower the zero-phonon line by as much. In our tests in GaN, this method's emission peaks were 0.15 to 0.9 eV too low.", "Where Mo has a partly filled d or f shell, its levels are less sure, since r²SCAN misplaces such a shell. At a charge of −1 the extra electrons spread widely from each of the search's usual starting structures that settled in PBEsol, whose conduction band lies too low. So four distorted starting structures were relaxed again at a k-point where that band lies 0.17 eV higher. None gave a settled structure with those electrons localised in the gap. A DX centre isn't ruled out.", "These further numbers aren't settled. A state at a charge of −1 isn't counted, since this method can't put a further, loosely held electron on the same footing as the trapped first one. If it is counted, then by r²SCAN's own states, at +1, 0 and −1, without the trapped one, (0/−1) lies 0.13 eV below the conduction-band bottom. A carrier in a wide orbital is counted from its band edge there, and moves with it from r²SCAN to HSE06. The energy of so spread an electron depends on the cell. At its one k-point, the perfect crystal's lowest empty level lies 0.27 eV above the conduction-band bottom.", "By this method an electron also traps itself in the perfect crystal, by 0.34 eV, so no more than the rest of its depth binds it to the defect.", "O₂ is taken as no richer than at 1000 K and 1 bar, and all else is at 0 K. With the Fermi level less than 2.23 eV above the valence-band top its energy is below zero, so it would form until it had pushed the Fermi level back."]}, "run_times": {"this_property": ["Our DFT code, r²SCAN single point (11 atoms, 60 k-points): 9 s on 4 vCPUs (AMD EPYC).", "Our DFT code, HSE06 single point with band energies (11 atoms, 60 k-points, bands at 4 k-points): 82 s on 16 vCPUs (AMD EPYC).", "Our DFT code, r²SCAN single point with band energies (11 atoms, 128 k-points, bands at 4 k-points): 18 s on 4 vCPUs (AMD EPYC).", "Our DFT code, r²SCAN DFPT Γ-point phonons, permittivity and Born charges with their ground state (11 atoms, 112 k-points, further k-points of its own for the field's response): 43 s on 16 vCPUs (AMD EPYC).", "pydefect, finite-size charge corrections, 20 runs: 2 to 5 s each on 4 vCPUs, summing to 61 s.", "Our DFT code, r²SCAN single point, 5 runs (88 atoms, 1 k-point): from 46 s to 2.1 min (spin-polarised) on 4 vCPUs (Intel Xeon), summing to 6.2 min.", "Our DFT code, r²SCAN single point with band energies (11 atoms, 128 k-points, bands at 18 k-points): 39 s on 4 vCPUs (Intel Xeon).", "Its runs, timed or not, include those on the perfect crystal, and any on an element, but not those behind its hull of competing phases."]}}